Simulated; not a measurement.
{"formula": "Mn3Sn", "space_group": "P6_3/mmc", "property": "relaxed structure and ground state", "method": {"name": "HSEsol", "program": "dft", "in_general": "The crystal is relaxed with density functional theory in a plane-wave PAW code, using HSEsol, a hybrid of PBEsol with a quarter of exact exchange at short range, with spin. DFT starts from a learned potential's guess (PET-MAD or PET-OMat) where that lies near the starting structure, and from the starting structure too where the guess goes far. A few collinear magnetic orders are tried wherever a moment survives, and the relaxation keeps the starting symmetry unless such an order lowers it. All this is at 0 K, for perfectly ordered crystals, without zero-point energy, spin–orbit coupling, a Hubbard U or long-range dispersion forces. Here r²SCAN relaxes each crystal first and searches its magnetic orders. HSEsol then relaxes it again on a coarser k-mesh, and its energy is corrected to the usual mesh by the change that r²SCAN shows between the two. In HSE06, where we tested it, that leaves an error of about 2 meV per atom in an insulator, and up to 20 in a metal. Where both functionals give a crystal no moments and a gap of over 0.15 eV, and r²SCAN shows that the coarser mesh displaces its structure, that is corrected in the same way.", "caveats": ["In a magnetic alloy or element, HSEsol has several states of the d orbitals, and one of lower symmetry may lie below this one. In our tests in HSE06 one did in four of eight such metals, by 0.04 to 0.21 eV per atom. Opposed spins can themselves lower the symmetry and reach such a state, so the difference between the two orders may be off by as much.", "HSEsol keeps HSE06's screening length, which HSE06's authors chose partly by its agreement with 13 solids' measured band gaps.", "Real crystals have a little extra Mn on the Sn sites. This is the ideal Mn₃Sn."]}, "notes": ["In a magnetic alloy or element, HSEsol has several states of the d orbitals, and one of lower symmetry may lie below this one. In our tests in HSE06 one did in four of eight such metals, by 0.04 to 0.21 eV per atom. Opposed spins can themselves lower the symmetry and reach such a state, so the difference between the two orders may be off by as much.", "HSEsol began from r²SCAN's result, and ran on a coarser k-mesh. Its energy is corrected to the usual mesh by the change that r²SCAN shows between the two, which in a metal leaves it uncertain by 5 to 20 meV per atom."], "structure": {"cell": {"a": 5.876, "c": 4.712}, "sites": [["Mn", "6h", 0.8365, 0.673, 0.25], ["Sn", "2c", "1/3", "2/3", 0.25]], "relaxed_in": "HSEsol", "starting_structure": "a measured one from the Crystallography Open Database", "before_relaxation": {"space_group": "P6_3/mmc", "cell": {"a": 5.67, "c": 4.53}, "sites": [["Mn", "6h", 0.833, 0.666, 0.25], ["Sn", "2c", "1/3", "2/3", 0.25]]}}, "values": {"volume_Å3_per_atom": 17.61, "density_g_per_cm3": 6.68, "formation_energy_eV_per_atom": -0.07, "band_gap_eV": 0.0, "magnetic_order": "antiferromagnetic", "net_spin_moment_μB_per_formula_unit": 0.0, "largest_atomic_spin_moment_μB": 4.29}, "measured": ["Measured at an unlisted temperature: a = 5.670 Å and c = 4.530 Å (Transactions of the Metallurgical Society of AIME 242, 1661, 1968; COD 1522909). The relaxed volume is 11.7% larger. In the measured cell, the relaxed fractional coordinates put every atom within 0.04 Å of its measured place."], "notes_on_the_results": {"notes": ["Relaxed Mn₃Sn: space group P6_3/mmc, 8 atoms in the primitive cell, 17.61 Å³ per atom, 6.68 g/cm³", "Neighbours: Mn has 8 Mn (6 at 2.88 and 2 at 2.99 Å) and 4 Sn (2 at 2.92 and 2 at 2.94 Å) [anticuboctahedron]. Sn has 12 Mn (6 at 2.92 and 6 at 2.94 Å) [anticuboctahedron].", "DFT ends in this structure both from the starting structure and from a learned potential's guess. Those two relaxations were in r²SCAN, from whose result HSEsol went on.", "Formation energy: −0.070 eV per atom, from antiferromagnetic δ-Mn (space group Im-3m, not its usual form) and grey Sn (space group Fd-3m).", "Magnetism: undecided, since the lowest states are too close to rank with confidence. One has a net moment of 3.9 μB per formula unit, and the results here are for another, which is antiferromagnetic, with no net moment. That doubt is from r²SCAN's search. Spins are opposed in 2/3 of the Mn–Mn pairs at 2.88 Å and in none at 2.99 Å. The moments within atomic spheres, whose radii are about 0.4 of each atom's shortest bond and so grow with it, are Mn ±4.29 and ±4.21 μB. r²SCAN searched the magnetic orders from 13 collinear starts, and its best with opposed spins was then relaxed in HSEsol, as were parallel spins. In HSEsol it lies 42 meV per Mn below them, give or take 27 on these k-meshes. In r²SCAN itself, the best order with opposed spins lies 32 meV per Mn below parallel spins.", "This order strains the crystal by up to 0.4% and shifts atoms by up to 0.08 Å, which is averaged out in the structure above.", "r²SCAN had relaxed the crystal to 16.61 Å³ per atom.", "Band gap (HSEsol): none, so it is a metal."]}, "run_times": {"this_calculation": ["r²SCAN single point, 13 runs (spin-polarised): from 28 s (8 atoms, 80 k-points) to 3.3 min (8 atoms, 150 k-points) on 4 vCPUs, summing to 20 min.", "r²SCAN single point, 12 runs (spin-polarised): from 16 s (16 atoms, 144 k-points, light settings) to 1.8 min (8 atoms, 1,100 k-points) on 16 vCPUs, summing to 8.3 min.", "r²SCAN relaxation, 5 runs (spin-polarised): from 29 s (8 atoms, 392 k-points, 4 steps) to 4.1 min (16 atoms, 150 k-points, 6 steps) on 16 vCPUs, summing to 9.1 min.", "r²SCAN relaxation (8 atoms, 150 k-points, spin-polarised, 4 steps): 1.7 min on 4 vCPUs (Intel Xeon).", "HSEsol single point, 2 runs (16 atoms, 108 k-points, spin-polarised): 6.9 to 13 min each on 32 vCPUs (Intel Xeon).", "HSEsol single point, 2 runs (8 atoms, 6×6×6 k-mesh, spin-polarised): 4.2 to 5.1 min each on 16 vCPUs (Intel Xeon).", "HSEsol relaxation (16 atoms, 108 k-points, spin-polarised, 5 steps): 21 min on 32 vCPUs (AMD EPYC).", "HSEsol relaxation (8 atoms, 6×6×6 k-mesh, spin-polarised, 5 steps): 5.8 min on 16 vCPUs (AMD EPYC).", "Together these used 32 vCPU-hours."]}}